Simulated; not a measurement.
{"formula": "Na2Cd2O3", "space_group": "P2_1/c", "property": "orbital make-up of the electronic states", "method": {"name": "r²SCAN, with Löwdin's projections of the states", "program": "our DFT code", "known_error": "In our tests on 61 crystals, our DFT code and VASP agreed within 0.05 eV on a centre and 1 point on a share nine times in ten, but another choice of orbitals often changes a share by 10 to 60% of itself, and typically moves a centre by 0.1 eV, or by 0.3 for an early metal's d and 0.7 for a metal's p."}, "notes": ["Our DFT code projects the states on free atoms' orbitals, made orthogonal by Löwdin's method, and our own script averages over energy, so counts and shares are approximate.", "A shell's centre is the mean energy of the middle 80% of its filled states, over all its element's atoms, and its marks are the means around their 10% and 90% points. Its count includes its share of the bonds, so a formally empty shell has one too.", "What a shell has below the lowest energy that is counted, as in the 2s bands of N, O and F, is left out, so its count can be short.", "In our tests against measurement (in arXiv:1505.05245 and arXiv:2007.11150), r²SCAN put the d states of Zn and Cd 1.6 to 3.2 eV too high.", "Energies are from the valence-band top, and states are counted down to −12 eV, or −17 for Cd 4d. A shell may have gaps between its marks, so its centre is a mean and needn't be a level. Weight in a distant band can pull a mark far out, and the centre too.", "The shares of the highest filled and the lowest empty state are means over any states that are degenerate with them. Those within 0.3 eV can differ, since a flatter band nearby can outweigh that state.", "The remaining notes are on the crystal's structure and ground state.", "The gap of an oxide of Zn, Cd, In or tetravalent Sn in r²SCAN is often half the real one."], "caution": "Some of these results are doubtful; see the notes after them.", "values": {"filled_shells": {"Cd 4d": {"electrons_per_atom": 9.9, "centre_eV": -6.94, "lower_mark_eV": -7.4, "upper_mark_eV": -5.7}, "O 2p": {"electrons_per_atom": 5.3, "centre_eV": -1.68, "lower_mark_eV": -4.4, "upper_mark_eV": -0.6}}, "shares_within_0.3_eV_of_the_valence_band_top_percent": {"O 2p": 86, "Cd 4d": 10, "the rest": 4}, "shares_within_0.3_eV_of_the_conduction_band_bottom_percent": {"O 2p": 21, "Cd 4d": 1, "the rest": 78}, "shares_of_the_highest_filled_state_percent": {"O 2p": 87, "Cd 4d": 11, "the rest": 2}, "shares_of_the_lowest_empty_state_percent": {"O 2p": 13, "Cd 4d": 1, "the rest": 86}}, "structure": {"cell": {"a": 6.5, "b": 5.999, "c": 6.225, "beta": 118.41}, "sites": [["Na", "4e", 0.0907, 0.1625, 0.3782], ["Cd", "4e", 0.3499, 0.6239, 0.6001], ["O", "2a", 0, 0, 0], ["O", "4e", 0.3132, 0.5444, 0.2224]], "relaxed_in": "r²SCAN", "starting_structure": "a calculated one from the Materials Project"}, "ground_state": {"method": "r²SCAN", "program": "our DFT code", "energy_above_hull_meV_per_atom": 26, "magnetic_order": "none"}, "notes_on_the_results": {"notes": ["The rest of the states lies in shells that aren't named, such as most elements' outer s, or in no orbital, as between the atoms. At the conduction-band bottom it is so large that the named shells are a poor description. Most metals' empty p shells aren't projected on, so their neighbours' counts and shares take in part of that weight.", "The remaining notes are on the crystal's structure and ground state.", "The crystal lies 26 meV per atom above another structure of this formula, one from our own calculations in space group I4_1md."]}, "run_times": {"this_property": ["Our DFT code, r²SCAN single point with density of states (14 atoms, 150 k-points, 10×10×10 k-mesh for the density of states): 46 s on 16 vCPUs (Intel Xeon)."]}}